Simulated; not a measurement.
{"formula": "Sn3AsSe2", "space_group": "C2/c", "property": "Mössbauer parameters", "of": {"nucleus": "119Sn"}, "method": {"name": "r²SCAN+rVV10", "program": "dft", "known_error": "In our tests its isomer shifts missed 27 measured ones by 0.12 mm/s on average, and its splittings were typically a quarter off, and too large for tin(II)."}, "notes": ["The parameters are for atoms at rest. Velocities are for the γ ray of 23.87 keV. The splitting has the sign of eQVzz, for the excited level's tabulated quadrupole moment Q of −132 mb (Stone, IAEA, INDC(NDS)-0833, 2021). A site's number counts its element's sites in the structure's order.", "The isomer shift is against CaSnO₃ or SnO₂, from the density at the nucleus by a straight line that is fitted to the measured shifts of 27 sites. How well it ranks similar crystals hasn't been tested.", "Spin–orbit coupling is left out, which can move the gradients at and beside Sn. In our tests it moved some heavy elements' by next to nothing, and Bi's in Bi₂Se₃ by over half."], "values": {"sites": {"Sn1": {"isomer_shift_mm_per_s": 3.25, "quadrupole_splitting_mm_per_s": 0.74, "Vzz_1e21_V_per_m2": -8.88, "asymmetry": 0.21, "Vzz_axis": "towards a neighbouring As"}, "Sn2": {"isomer_shift_mm_per_s": 3.21, "quadrupole_splitting_mm_per_s": -0.5, "Vzz_1e21_V_per_m2": 5.85, "asymmetry": 0.39, "Vzz_axis": "towards a neighbouring Se"}}, "mean_isomer_shift_mm_per_s": 3.23}, "structure": {"cell": {"a": 7.287, "b": 12.53, "c": 7.122, "beta": 109.51}, "sites": [["Sn", "4c", 0.25, 0.25, 0], ["Sn", "8f", 0.2339, 0.0782, 0.4954], ["As", "4e", 0, 0.9155, 0.25], ["Se", "4e", 0, 0.2463, 0.25], ["Se", "4e", 0, 0.5857, 0.25]], "relaxed_in": "r²SCAN+rVV10", "starting_structure": "a calculated one from the Alexandria database"}, "ground_state": {"method": "r²SCAN+rVV10", "program": "dft", "energy_above_hull_meV_per_atom": 56, "magnetic_order": "none"}, "notes_on_the_results": {"notes": ["By Löwdin's projections, Sn1's valence shell holds 1.77 s and 1.87 p electrons, of which the p orbital along the axis of Vzz holds 0.68 electrons, and the two across it 0.60 each on average; Sn2's valence shell holds 1.76 s and 1.90 p electrons, of which the p orbital along the axis of Vzz holds 0.60 electrons, and the two across it 0.65 each on average. These counts move charge from anions to cations, so they compare only between sites with like neighbours, and to about 0.03 electron. In our tests an imbalance of under 0.2 electron followed the gradient poorly. In a few test crystals an s electron was worth about +3.6 mm/s of shift, and a p electron −0.4."]}, "run_times": {"this_property": ["r²SCAN+rVV10 single point with electric field gradients, 2 runs (12 atoms): 19 s (288 k-points) and 41 s (600 k-points) on 16 vCPUs (Intel Xeon).", "r²SCAN+rVV10 single point (12 atoms, 288 k-points): 33 s on 16 vCPUs (Intel Xeon).", "Together these used 25 vCPU-minutes."]}}